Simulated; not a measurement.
{"material": "amorphous Hf₅₃Al₄₇ oxide", "nominal_atomic_percent": {"Al": 17.0, "Hf": 19.17, "O": 63.83}, "how_its_cells_were_made": "The learned potential PET-MAD-S 1.6 cooled 6 melts of about 100 atoms (starting temperature 4100 to 4400 K) at 90 to 98 K/ps, with its pressure corrected to DFT's, to 45% of their starting temperature, and then to 300 K in a few ps. VASP, in r²SCAN+rVV10 without spin, then relaxed each glass's atoms and volume at 0 K. Springs kept the hot anions from pairing. So fast a quench leaves more disorder than a real glass has, and the composition may really crystallise or unmix.", "cell": "Number 1 of 6. One cell's values scatter about the glass's.", "atoms_in_the_cell": {"Al": 16, "Hf": 19, "O": 62}, "structure": {"method": "A learned potential's quench, last relaxed in r²SCAN+rVV10 by our DFT code.", "cubic_cell_side_angstrom": 10.447, "positions_angstrom": {"Al": [[3.72, 2.64, 0.08], [5.76, 8.28, 4.59], [8.14, 1.12, 8.93], [5.03, 0.4, 1.89], [3.49, 7.93, 3.33], [0.75, 8.33, 3.24], [3.26, 3.04, 2.7], [7.93, 5.53, 1.76], [9.15, 4.15, 9.7], [8.35, 6.22, 7.89], [7.41, 3.75, 7.02], [2.51, 8.11, 7.55], [5.07, 5.83, 6.37], [0.37, 0.51, 4.94], [8.49, 9.38, 3.38], [1.89, 2.69, 5.36]], "Hf": [[8.46, 6.81, 4.93], [4.08, 0.38, 5.68], [5.56, 5.33, 9.4], [4.84, 5.5, 2.18], [7.54, 0.65, 5.97], [7.16, 8.88, 0.35], [1.89, 5.66, 5.02], [5.98, 8.45, 7.67], [3.69, 10.3, 9.16], [1.4, 5.09, 8.28], [9.95, 6.97, 0.19], [4.13, 2.96, 7.71], [0.69, 1.7, 9.91], [9.33, 3.8, 4.35], [2.7, 7.36, 0.58], [9.74, 9.28, 7.76], [8.42, 1.3, 1.49], [1.95, 0.38, 1.81], [6.49, 2.68, 3.7]], "O": [[6.35, 1.56, 2.1], [5.68, 4.28, 6.99], [2.01, 0.81, 5.53], [4.94, 3.84, 3.45], [1.79, 6.61, 6.94], [0.72, 7.81, 1.56], [4.3, 0.9, 0.36], [3.67, 1.22, 2.92], [7.56, 2.07, 7.56], [7.07, 7.07, 8.88], [9.3, 8.51, 9.61], [3.87, 3.93, 1.28], [7.35, 8.25, 3.96], [1.43, 6.2, 10.06], [9.68, 8.2, 4.02], [3.3, 4.66, 8.52], [2.99, 6.35, 2.36], [0.34, 3.56, 9.13], [7.42, 0.4, 10.34], [10.26, 5.6, 4.49], [1.97, 7.63, 4.27], [4.61, 0.95, 7.64], [9.32, 5.02, 0.8], [0.13, 2.28, 4.77], [5.11, 7.12, 3.36], [8.44, 3.02, 2.74], [3.92, 9.1, 7.08], [1.39, 4.08, 6.42], [2.18, 2.32, 1.17], [2.15, 3.75, 3.89], [9.8, 5.85, 8.8], [8.58, 9.72, 1.7], [6.29, 7.0, 5.84], [9.89, 0.7, 8.69], [4.23, 9.23, 4.36], [0.01, 1.16, 1.3], [3.61, 2.55, 5.85], [9.53, 10.41, 6.0], [0.8, 10.12, 3.41], [2.73, 2.04, 9.04], [7.65, 4.56, 8.7], [4.5, 6.44, 0.26], [8.14, 7.21, 1.23], [8.18, 0.57, 3.94], [8.84, 7.62, 6.82], [8.36, 5.15, 6.36], [7.78, 2.96, 5.34], [8.75, 2.46, 10.18], [5.15, 3.28, 9.52], [6.17, 9.56, 5.9], [1.18, 9.2, 7.43], [2.92, 8.36, 9.28], [6.46, 5.07, 0.96], [7.81, 5.36, 3.54], [5.84, 9.33, 1.71], [4.8, 6.67, 7.9], [3.02, 9.01, 1.93], [3.79, 5.69, 5.27], [5.47, 9.24, 9.41], [1.83, 10.44, 10.28], [5.77, 1.38, 5.01], [7.67, 10.02, 7.83]]}}, "density": {"method": "The volume that VASP's r²SCAN+rVV10 gave after the learned potential's quench.", "known_error": "It was 4% from the measured density (root mean square) in 45 oxide glasses and dense films.", "g_per_cm3": 7.01}, "thermal_conductivity": {"method": "Calculated by the harmonic theory of Allen and Feldman, in r²SCAN+rVV10 without spin, by our plane-wave PAW DFT code. That relaxed the cell's atoms again at its volume, to 0.003 eV/Å, and found its force constants by perturbation theory, at 500 eV and Γ. They were interpolated to 4×4×4 wavevectors, with the long-ranged forces of the Born charges. A mode's diffusivity sums its couplings to the others by the heat flux, and we gave that sum's delta function a Gaussian's standard deviation of 1.4 meV, which is four spacings of the lower half of the modes. The modes have Bose–Einstein statistics, and the structure is frozen at every temperature. Anharmonicity, the long free paths of sound waves, any electrons' heat and a film's interfaces are left out.", "known_error": "It usually reads low, and it failed its check on films. For about 55 bulk oxide glasses at room temperature, it gave a median 0.8 of the measured value, and 0.65 to 1.1 for eight in ten. About a quarter of those were measured as diffusivities, which we multiplied by our own heat capacities. For 19 oxide and nitride films the median was 0.8 too, but that range was 0.5 to 1.6, and it predicted the changes between one laboratory's films no better than assuming none. In–Zn and In–Ga–Zn oxides read 0.45 to 0.75, and no oxide of Hf or Zr could be checked. Other temperatures are nearly unchecked, and the cold values can be much lower still, as Si₃N₄'s was at 100 K.", "at_300_k_w_per_m_k": 0.818, "along_x_y_and_z_at_300_k_w_per_m_k": [0.848, 0.856, 0.75], "by_temperature_w_per_m_k": {"100 K": 0.359, "150 K": 0.519, "200 K": 0.647, "250 K": 0.745, "300 K": 0.818, "400 K": 0.912, "500 K": 0.967, "600 K": 1.0}}, "dielectric_response": {"method": "Perturbation theory in r²SCAN+rVV10 by our DFT code, on a shifted 2×2×2 mesh, with the ions' part from the harmonic modes at Γ. One soft mode can dominate that part in a cell.", "known_error": "These weren't themselves checked against measurements. In 356 oxide cells both constants were a median 2% above those of a method in VASP, whose static constant erred by about 25% against measured oxides. That one was 1.6 to 1.8 times too high for five of nine films with much La or Zr, and only 0.4 to 0.6 of the four highest measured constants, those of Nb₂O₅, SrTa₂O₆, LaLuO₃ and a bismuth borate.", "electronic_dielectric_constant": 3.69, "static_dielectric_constant": 15.4, "mean_born_charges_e": {"Al": 2.92, "Hf": 4.76, "O": -2.21}}, "run_times": ["r²SCAN+rVV10 relaxation, perturbation theory with a field and Allen–Feldman sums in our DFT code (97 atoms): 568 s on 16 vCPUs (AMD EPYC)."]}